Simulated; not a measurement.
{"material": "A free film of monoclinic (P2₁/c) HfO2 with (100) faces, 6 layers of cations thick, at its crystal's own lattice, with 2 × (HF taken up) on each face of the cell", "series": ["A free film of monoclinic (P2₁/c) HfO2 with (100) faces, 6 layers of cations thick, at its crystal's own lattice, with both faces ended alike. What changes is the ending.", "A free film of HfO2 with faces that come from the fluorite cube's {100}, 6 layers of cations thick, at its crystal's own lattice, with 2 × (HF taken up) on each face of the cell. What changes is the phase and its face.", "A free film of monoclinic (P2₁/c) HfO2 with (100) faces, 6 layers of cations thick, at its crystal's own lattice, with n × (HF taken up) on each face of the cell. What changes is the number n.", "A free film of a compound in the phase monoclinic (P2₁/c) with (100) faces, 6 layers of cations thick, at its crystal's own lattice, with 2 × (HF taken up) on each face of the cell. What changes is the compound."], "method": "Plane-wave PAW DFT in VASP 6.6.1, with static nuclei and a 600 eV cutoff, on a neutral periodic film of Hf12O24F4H4 with 14 Å of vacuum and a dipole correction. It was cut from the crystal's r²SCAN+rVV10 structure (indexed on a cell of 5.087, 5.183 and 5.249 Å at 90.0°, 99.3° and 90.0°), with a face of 5.183 × 5.249 Å at 90.0°. Energies are on a 2×2 k-mesh that is shifted off Γ. Levels are on a 2×2 one with Γ, which can miss a band's edge, and so are HSE06's energies, as differences from r²SCAN+rVV10's. One-shot HSE06 is HSE06's energy and levels on r²SCAN+rVV10's orbitals, without self-consistency. There is no vibrational energy, substrate or electrode. The learned potential PET-MAD, with an electrostatic term of ours, relaxed 660 arrangements of a face on 2 cuts of the crystal, with the inside held, and then 28 whole films. With its steps, r²SCAN+rVV10 relaxed 3 structures, and this is the lowest that keeps the phase. The others ended +0.12 and +0.66 eV from it. No larger cell was searched, and no other phase unless the film fell into it. Every atom was free, with no symmetry. The other functionals' values are single points on that structure and on its crystal's. By our own marks, a film keeps its phase if at most a twentieth of its middle layers' bonds break, as few are new, and as vectors they lie within 0.42 Å of the crystal's on average. A bond that moves by over 1.2 Å counts as broken.", "known_errors": ["We have no measured energy for this sort of ending.", "The crystals' ionisation energies in HSE06, one-shot or self-consistent, against 9 from photoemission on oxides and GaN: 7% off on average (our mark is 10%), and 3 are too large in size; the changes between them are 71% off (mark 50%), and 24 of 27 go the right way. This missed our marks.", "A search with twice the effort, from another seed, found a lower form, by over 0.02 J/m², in 3 of 34 films with an ending or moved ions that keep their phase. The largest gain was 0.09 J/m², or 8% of their mean surface energy.", "The records give the forms so found, but a film with no such start may have missed as much.", "With hydrogen on the faces, the levels depend on which of several nearly tied arrangements is lowest. In 33 of our first 94 watered films with several forms, those within 0.1 eV of each other differed by over 0.5 eV in the vacuum's step, and by up to 1.9 eV, or 30% of an ionisation energy.", "In PBEsol, Quantum ESPRESSO's energies for each area differ from VASP's by 1.1% on average, in 82 of our bare films.", "On average over the 348 of our bare HfO2 films that had both, one-shot HSE06 differs from self-consistent HSE06 by 0.3% in the energy for each area, +0.05 eV (+0.6%) in the ionisation energy and +0.13 eV (+2.5%) in the gap.", "Another code, our DFT code, with its own PAW files, puts the polar, antipolar and tetragonal crystals' r²SCAN+rVV10 energies over the monoclinic's within 2.1 meV per cation of VASP's, and within 3.5%."], "thickness_at_the_crystal's_density_nm": 1.51, "r²SCAN+rVV10_phase": "Of the 44 bonds that its middle has as cut, it has broken 0, and it has made 0 new. As vectors they lie 0.01 Å from the crystal's. The coordination there is 6.7. So it keeps its phase.", "energies": {"about": "The film's energy over that of its crystal and the gases, for the area of its two faces, so it's their mean. The cell takes up 4 HF, as free molecules at 0 K.", "surface_energy_J_per_m2": {"r²SCAN+rVV10": -0.945, "r²SCAN": -1.051, "PBEsol": -0.896, "LDA": -1.108, "one-shot HSE06": -0.939, "HSE06": -0.943}, "the_compound's_usual_phase": "monoclinic (P2₁/c)", "the_film's_energy_over_that_phase's_crystal_and_the_gases_meV_per_cation": {"r²SCAN+rVV10": -267.4, "r²SCAN": -297.5, "PBEsol": -253.4, "LDA": -313.6, "one-shot HSE06": -265.7, "HSE06": -266.9}, "coverage": "7.35 × (HF taken up) per nm²", "energy_of_the_change_from_the_bare_film_eV": {"for": "each (HF taken up)", "r²SCAN+rVV10": -2.672, "r²SCAN": -2.561, "PBEsol": -2.301, "LDA": -2.668, "one-shot HSE06": -2.347, "HSE06": -2.347, "methods_agree_on_the_sign": "yes"}}, "r²SCAN+rVV10_stress": {"about": "The film's stress beyond its crystal's, as the mean of its two faces. It's positive where a face would shrink, and x is along the cell's first axis.", "surface_stress_N_per_m": {"xx": 0.73, "yy": -0.94, "xy": 0.0}}, "levels_eV": {"the_top's_vacuum_over_the_bottom's": {"r²SCAN+rVV10": -0.01, "r²SCAN": -0.01, "PBEsol": -0.01, "LDA": -0.01, "HSE06": -0.01}, "about_the_edges": "Against the vacuum beside each face. The film's own edges are its last filled and first empty levels, wherever in the film they lie. The crystal's edges are those of the bulk, placed by the mean potential at the middle layers' cations, so they leave out surface states and confinement.", "the_film's_own_edges": {"r²SCAN+rVV10": {"top": {"ionisation_energy": 6.37, "electron_affinity": 1.74}, "bottom": {"ionisation_energy": 6.38, "electron_affinity": 1.75}, "gap": 4.63}, "one-shot HSE06": {"top": {"ionisation_energy": 7.11, "electron_affinity": 1.26}, "bottom": {"ionisation_energy": 7.12, "electron_affinity": 1.27}, "gap": 5.85}, "HSE06": {"top": {"ionisation_energy": 7.11, "electron_affinity": 1.35}, "bottom": {"ionisation_energy": 7.12, "electron_affinity": 1.36}, "gap": 5.75}}, "the_crystal's_edges": {"r²SCAN+rVV10": {"top": {"ionisation_energy": 6.42, "electron_affinity": 1.87}, "bottom": {"ionisation_energy": 6.43, "electron_affinity": 1.88}, "gap": 4.55}, "one-shot HSE06": {"top": {"ionisation_energy": 7.16, "electron_affinity": 1.41}, "bottom": {"ionisation_energy": 7.17, "electron_affinity": 1.42}, "gap": 5.76}, "HSE06": {"top": {"ionisation_energy": 7.15, "electron_affinity": 1.5}, "bottom": {"ionisation_energy": 7.16, "electron_affinity": 1.51}, "gap": 5.66}}, "change_in_the_crystal's_ionisation_energy_from_the_bare_film_as_the_faces'_mean": {"r²SCAN+rVV10": -1.51, "one-shot HSE06": -1.5, "HSE06": -1.52, "methods_agree_on_the_sign": "yes"}}, "r²SCAN+rVV10_structure": {"about": "Coordinations are Hoppe's effective ones, with their weighted bond lengths. An anion's charge is Bader's, with its hydrogens'. A face's anions are those down to 1.2 Å under its outer layer of cations.", "space_group_within_0.05_A": "P2_1/c", "its_cut_leaves_two_like_faces": true, "the_crystal": {"coordination": 6.8, "bond_A": 2.125, "bader_charge_e": 2.65, "anions": ["4 O on 3 cations at 2.08 Å, -1.30 e", "4 O on 4 cations at 2.19 Å, -1.35 e"]}, "layers_of_cations_from_the_top": {"coordination": [6.9, 6.8, 6.7, 6.7, 6.7, 6.9], "bond_A": [2.106, 2.124, 2.125, 2.125, 2.124, 2.106], "bader_charge_e": [2.72, 2.65, 2.65, 2.65, 2.65, 2.72]}, "spacings_between_them_A": [2.781, 2.248, 2.782, 2.248, 2.78], "their_changes_from_the_crystal's_percent": [0.0, 0.4, 0.0, 0.4, 0.0], "each_face's_anions_and_any_foreign_ones_inside": {"top": ["2 F on 2 cations at 2.14 Å, -0.78 e", "2 O on 3 cations at 2.07 Å, -1.28 e", "2 OH on 2 cations at 2.15 Å, -0.66 e"], "bottom": ["2 F on 2 cations at 2.15 Å, -0.78 e", "2 O on 3 cations at 2.07 Å, -1.28 e", "2 OH on 2 cations at 2.15 Å, -0.66 e"]}, "cell_A": [[5.183, 0.0, 0.0], [0.0, 5.249, 0.0], [0.0, 0.0, 30.3]], "fractional_positions": {"H": "0.4129 0.9714 0.7696; 0.0868 0.4714 0.7696; 0.9132 0.6483 0.2304; 0.5863 0.1483 0.2304", "O": "0.2030 0.3596 0.7542; 0.2967 0.8596 0.7542; 0.1752 0.7437 0.6769; 0.3244 0.2438 0.6769; 0.6701 0.5665 0.6547; 0.8298 0.0666 0.6546; 0.2419 0.4935 0.5916; 0.2578 0.9935 0.5916; 0.7421 0.9698 0.5743; 0.7576 0.4698 0.5743; 0.1589 0.8864 0.5121; 0.3406 0.3865 0.5121; 0.6590 0.7338 0.4878; 0.8408 0.2339 0.4878; 0.2421 0.6504 0.4256; 0.2576 0.1504 0.4256; 0.7419 0.1266 0.4084; 0.7578 0.6266 0.4084; 0.1699 0.0535 0.3453; 0.3295 0.5536 0.3453; 0.6752 0.8762 0.3230; 0.8244 0.3763 0.3230; 0.7028 0.2602 0.2458; 0.7968 0.7602 0.2458", "F": "0.7769 0.7820 0.7355; 0.7227 0.2820 0.7355; 0.2769 0.8380 0.2644; 0.2226 0.3379 0.2644", "Hf": "0.0430 0.0684 0.7118; 0.4566 0.5684 0.7118; 0.5408 0.2381 0.6201; 0.9589 0.7381 0.6201; 0.4583 0.7250 0.5459; 0.0414 0.2250 0.5459; 0.9583 0.8953 0.4541; 0.5414 0.3953 0.4541; 0.0408 0.3820 0.3799; 0.4589 0.8820 0.3799; 0.5430 0.5515 0.2881; 0.9566 0.0515 0.2881"}}, "notes_on_the_results": {"doubts": ["It lies on another cut of the crystal than the one that breaks the fewest bonds, on which it ended higher or left its phase. Like films may lie on either cut, and a difference between them can be mainly due to that.", "The bare film that its change counts from lies on another cut of the crystal, so that change includes rearranging the film from one cut to the other."]}, "run_times": ["a crystal's r²SCAN+rVV10 relaxation in VASP, with steps from PET-MAD (12 atoms): 473 s on 16 vCPUs (AMD EPYC).", "a search of the faces with the learned potential PET-MAD, 7 runs (36 to 44 atoms): 113 to 415 s each on 16 vCPUs (AMD EPYC, Intel Xeon).", "a film's r²SCAN+rVV10 relaxation in VASP, with steps from PET-MAD, 6 runs (36 to 44 atoms): 336 to 947 s each on 16 vCPUs (AMD EPYC, Intel Xeon).", "relaxations with the learned potential PET-MAD, 4 runs (36 to 44 atoms): 23 to 52 s each on 8 vCPUs (AMD EPYC, Intel Xeon).", "a film's single points in VASP, in r²SCAN+rVV10, r²SCAN, PBEsol and the LDA, with Bader's charges by critic2, 2 runs (36 to 44 atoms): 401 to 418 s each on 16 vCPUs (AMD EPYC, Intel Xeon).", "a film's one-shot HSE06 single point in VASP, after one in r²SCAN+rVV10, 2 runs (36 to 44 atoms): 252 to 400 s each on 16 vCPUs (AMD EPYC).", "a film's HSE06 single point in VASP, after one in r²SCAN+rVV10, 2 runs (36 to 44 atoms): 1,022 to 1,178 s each on 32 vCPUs (AMD EPYC, Intel Xeon).", "a crystal's single points in VASP, in r²SCAN+rVV10, r²SCAN, PBEsol and the LDA, with Bader's charges by critic2 (12 atoms): 158 s on 8 vCPUs (AMD EPYC).", "a crystal's one-shot HSE06 single point in VASP, after one in r²SCAN+rVV10, 2 runs (12 atoms): 101 to 135 s each on 8 vCPUs (AMD EPYC).", "a crystal's HSE06 single point in VASP, after one in r²SCAN+rVV10 (12 atoms): 631 s on 16 vCPUs (AMD EPYC).", "a crystal's single points in VASP, in r²SCAN+rVV10, r²SCAN, PBEsol and the LDA, with Bader's charges by critic2 (12 atoms): 176 s on 16 vCPUs (AMD EPYC).", "a crystal's HSE06 single point in VASP, after one in r²SCAN+rVV10 (12 atoms): 583 s on 32 vCPUs (AMD EPYC).", "a molecule's r²SCAN+rVV10 relaxation in VASP, and its single points in the other functionals (2 atoms): 496 s on 16 vCPUs (AMD EPYC)."]}